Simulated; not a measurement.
{"formula": "Fe11TiO16", "space_group": "Pnnm", "property": "magnetic ground state among collinear orders", "method": {"name": "r²SCAN+U (U = 2.5 eV on Fe and 1.4 eV on Ti)", "program": "dft", "known_error": "On oxides and halides with a U in our tests, it told rightly whether a magnet has a net moment or is an antiferromagnet in 158 of 184, missed measured ordered moments by 0.3 μB on average, and gave an order to 10 of 11 that really have none. Its competing phases and elements may have used any of our builds. Put on one zero, their energies agreed within 0.13 meV per atom in nine of ten, but about one magnetic run in fifty ended in another state."}, "notes": ["The moments are spins alone, and a site's is that within a sphere whose radius is about 0.4 of its atom's shortest bond.", "A label such as Fe1 counts that element's sites, in the structure's order.", "In our tests on oxides, the gap in r²SCAN with a U missed measured ones by 0.5 eV on average, and was about as often too wide as too narrow."], "caution": "Some of these results are doubtful; see the notes after them.", "values": {"magnetic_order": "ferrimagnetic", "kind_of_order_is_decided_in_this_method": true, "net_moment_μB_per_formula_unit": 10.0, "magnetisation_T": 0.39, "site_moments_μB": {"Fe1": 3.47, "Fe2": 3.86, "Fe3": -3.74, "Fe4": -3.71, "Fe5": 3.43, "Ti": -0.08, "O1": -0.05, "O4": -0.03, "O5": 0.04}, "list_of_orders": [{"order": "the ground state's order (spins opposed in none of the Fe1–Fe2 pairs at 2.89 Å, none of the Fe2–Fe5 pairs at 3.09 Å and all of the Fe3–Fe5 pairs at 3.49 Å)", "energy_meV_per_magnetic_atom": -159}, {"order": "spins opposed in half of the Fe1–Fe2 pairs at 2.89 Å, 1/4 of the Fe2–Fe5 pairs at 3.09 Å and 3/4 of the Fe3–Fe5 pairs at 3.49 Å", "energy_meV_per_magnetic_atom": -114}, {"order": "spins opposed in none of the Fe1–Fe2 pairs at 2.89 Å, all of the Fe2–Fe5 pairs at 3.09 Å and none of the Fe3–Fe5 pairs at 3.49 Å", "energy_meV_per_magnetic_atom": -107}, {"order": "spins opposed in all of the Fe1–Fe2 pairs at 2.89 Å, 1/4 of the Fe2–Fe5 pairs at 3.09 Å and 3/4 of the Fe3–Fe5 pairs at 3.49 Å", "energy_meV_per_magnetic_atom": -94}, {"order": "parallel spins", "energy_meV_per_magnetic_atom": 0}]}, "structure": {"cell": {"a": 8.495, "b": 11.935, "c": 5.967}, "sites": [["Fe", "2a", 0, 0, 0], ["Fe", "4g", 0.0052, 0.2415, 0], ["Fe", "4g", 0.369, 0.8756, 0], ["Fe", "4g", 0.3703, 0.3746, 0], ["Fe", "8h", 0.2489, 0.1264, 0.25], ["Ti", "2c", 0, 0.5, 0], ["O", "4g", 0.2318, 0.5011, 0], ["O", "4g", 0.2382, 0.2495, 0], ["O", "4g", 0.2394, 0.7463, 0], ["O", "4g", 0.2447, 0.0057, 0], ["O", "8h", -0.0014, 0.13, 0.244], ["O", "8h", 0.0027, 0.3792, 0.2308]], "relaxed_in": "r²SCAN+U (U = 2.5 eV on Fe and 1.4 eV on Ti)", "starting_structure": "a calculated one from the Materials Project"}, "ground_state": {"method": "r²SCAN+U", "program": "dft", "energy_above_hull_meV_per_atom": 4}, "notes_on_the_results": {"notes": ["By their coarse meshes of k-points, the list's energies can be several meV off.", "The lowest calculated mixture of competing phases rests on the fitted energy of Fe, with which that metal's compounds are usually off by 0.1 eV for each of its atoms, and seldom by over 0.3. Alloys and other metal-rich compounds of Fe are left out in r²SCAN+U, and one of them might lower the mixture.", "Spins are parallel out to 3.07 Å, and opposed in all of the Fe1–Fe3 pairs at 3.47 Å and in all of the Fe4–Fe5 pairs at 3.47 Å.", "This is the lowest state found from 91 collinear starts. The list's distances and energies, per Fe, are from rougher runs with fewer k-points, on the structure relaxed from parallel spins. With the two compared states relaxed and with the full k-points, this state lies 166 meV per Fe below parallel spins. The list leaves out further states, from −104 up.", "The electrons with a U may settle in several states, and this is the lowest that a search found in this cell."]}}